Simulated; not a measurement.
{"formula": "AgIn5S8", "space_group": "F-43m", "property": "elastic stiffness", "method": {"name": "r²SCAN, from the stresses under strains of about 1% with the atoms relaxed, at 0 K", "program": "dft", "known_error": "In our tests of r²SCAN on semiconductors and insulators without moments, the bulk modulus was typically 6% from the measured one (167 crystals), and the shear modulus 4%, mostly too high (57)."}, "notes": ["The constants are the independent ones, in Voigt's notation.", "The first three moduli are a polycrystal's, as Hill's means of Reuss's and Voigt's bounds, and they give the sound speeds and the Debye temperature. The hydrostatic bulk modulus is a single crystal's, in the limit of zero pressure. The minimum conductivity is Cahill's estimate of what vibrations alone would carry in the same solid fully disordered, at high temperature, and isn't the crystal's.", "An elastically stable crystal can still have unstable vibrations.", "The remaining notes are on the crystal's structure and ground state.", "r²SCAN puts Cu's and Ag's filled d levels too high, so such a compound's gap is typically 0.6 to 1.1 eV too narrow, and can close."], "caution": "Some of these results are doubtful; see the notes after them.", "structure": {"cell": {"a": 10.882}, "sites": [["Ag", "4a", 0, 0, 0], ["In", "4c", 0.25, 0.25, 0.25], ["In", "16e", 0.6309, 0.6309, 0.6309], ["S", "16e", 0.3839, 0.3839, 0.3839], ["S", "16e", 0.8676, 0.8676, 0.8676]], "relaxed_in": "r²SCAN", "starting_structure": "a calculated one from the Materials Project"}, "values": {"bulk_modulus_GPa": 72.6, "shear_modulus_GPa": 22.3, "young_modulus_GPa": 60.6, "poisson_ratio": 0.36, "elastically_stable": true, "elastic_constants_GPa": {"C11": 87.4, "C12": 65.2, "C44": 35.4}, "density_g_per_cm3": 4.84, "hydrostatic_bulk_modulus_GPa": 72.6, "bulk_modulus_bounds_GPa": [72.6, 72.6], "shear_modulus_bounds_GPa": [18.9, 25.7], "universal_anisotropy_index": 1.8, "bulk_over_shear_modulus": 3.26, "young_moduli_along_x_y_z_GPa": [31.7, 31.7, 31.7], "linear_compressibilities_along_x_y_z_per_TPa": [4.59, 4.59, 4.59], "longitudinal_sound_speed_km_per_s": 4.6, "transverse_sound_speed_km_per_s": 2.15, "mean_sound_speed_km_per_s": 2.42, "debye_temperature_K": 253, "minimum_lattice_thermal_conductivity_W_per_m_K": 0.61}, "measured": ["Measured on Ag0.5In2.5S4 (alloy, spinel, Fd-3m): density 4.92 g/cm³ (X-ray density).", "Measured on AgIn5S8 (spinel, Fd-3m): density 4.85 g/cm³ (experimental, not X-ray)."], "ground_state": {"method": "r²SCAN", "program": "dft", "energy_above_hull_meV_per_atom": 0, "magnetic_order": "none"}, "notes_on_the_results": {"notes": ["The crystal is so anisotropic that its polycrystal's shear modulus, and what follows from that, is only a rough guide.", "The remaining notes are on the crystal's structure and ground state.", "Learned potentials relaxed some other structures of this formula and put them higher, and DFT didn't calculate them, so one may still be lower."]}, "run_times": {"this_property": ["r²SCAN relaxation in a fixed cell for the elastic constants, 3 runs (14 atoms, 9×9×9 k-mesh): from 19 s (1 step) to 2.6 min (6 steps) on 16 vCPUs (AMD EPYC), summing to 5.3 min.", "r²SCAN single point for the elastic constants (14 atoms, 9×9×9 k-mesh): 12 s on 16 vCPUs (AMD EPYC).", "Together these used 89 vCPU-minutes."]}}